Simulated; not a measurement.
{"formula": "Y2ZrPd5Al2", "space_group": "P4/mbm", "property": "optical response and colour of a metal", "method": {"name": "r²SCAN", "program": "dft", "known_error": "In our tests on 21 metals, its reflectance near 633 nm missed the measured one by 4 percentage points in the median, but by 19 to 28 in copper, TiN and AuAl₂, and in an earlier test by 38 in VN."}, "notes": ["The spectrum is that of independent particles, without local fields or spin–orbit coupling. The free electrons' damping isn't calculated, but taken as 0.1 eV. The transitions between bands are smeared by 0.1 eV, and their lifetimes, which would smooth peaks and dips, are left out.", "A reflectance is a flat surface's at normal incidence, and the colour is that of its mirror reflection in daylight. They and ε are means over polarisations. The film is free-standing and has that mean ε, and the sunlight is AM1.5G. The sphere is far smaller than the wavelength, and a value for a range is a mean over photon energy.", "The lowest plasmon is taken as the first energy at which ε₁ rises through zero with an ε₂ under 2, or under 5 if that zero is sharp. The strongest peak of energy loss can lie far higher. Over 8 eV ε₁ often grazes zero, so the plasmon can be many eV wide, and another zero could have counted. Its energy hasn't been tested against measurement."], "structure": {"cell": {"a": 10.098, "c": 3.602}, "sites": [["Y", "4g", 0.1758, 0.6758, 0], ["Zr", "2a", 0, 0, 0], ["Pd", "2c", 0, 0.5, 0.5], ["Pd", "8j", 0.0598, 0.2081, 0.5], ["Al", "4g", 0.3777, 0.8777, 0]], "relaxed_in": "r²SCAN", "starting_structure": "a calculated one from the Alexandria database"}, "values": {"unscreened_plasma_energy_of_free_electrons_eV": 3.84, "least_unscreened_plasma_energy_over_polarisations_eV": 2.97, "polarisation_of_plasmon_and_onset": "along c", "lowest_plasmon_eV": 13.02, "interband_onset_eV": null, "reflectance_percent": {"450 nm": 35, "550 nm": 46, "633 nm": 56, "650 nm": 56}, "permittivity_at_633_nm": {"ε1": -4.8, "ε2": 11}, "interband_ε2": {"0.5 eV": 94, "0.75 eV": 35, "1 eV": 27, "1.25 eV": 20, "1.5 eV": 13, "2 eV": 10, "3 eV": 8.6, "5 eV": 8.7}, "plasmonic_quality_−ε1/ε2_at_633_nm": 0.44, "colour_CIELAB": {"L*": 74, "a*": 6, "b*": 13, "C*": 14}, "sunlight_absorbed_by_an_opaque_piece_percent": 42, "daylight_through_a_10_nm_film_percent": 44, "width_of_hyperbolic_range_eV": 0.0, "absorption_of_a_small_sphere_in_water_um2_per_um3": {"400 to 700 nm": 24, "700 to 1350 nm": 7.0}, "mean_interband_ε2_from_800_to_2500_nm": 32}, "ground_state": {"method": "r²SCAN", "program": "dft", "energy_above_hull_meV_per_atom": 81, "magnetic_order": "none"}, "notes_on_the_results": {"notes": ["The free electrons' plasma energy is 3.84 eV (3.0 across c and 5.2 along c). The plasmon is given for light polarised along c, where the crystal conducts best. That polarisation's ε₁ first rises through zero at 2.68 eV, but with an ε₂ of 6.4 that is too damped to count as a plasmon. The lowest zero that is sharp, or has little loss, is the plasmon at 13.02 eV.", "Up to 8 eV, the mean ε₂ of the transitions between bands has a local peak of 10 at 4.6 eV. For light polarised along c, the ε₂ of the transitions between bands is already over 1 at 0.3 eV, the lowest energy that is looked at, so no onset is given. A clear window, in which it stays under 1 just above the plasmon, is looked for only where the plasmon lies under 5 eV.", "At 633 nm, by axis, ε is −2.8 + 12i across c and −8.9 + 9.5i along c. Depending on the polarisation, it reflects 50% across c and 66% along c, a contrast of 16 points.", "Between 0.5 and 5 eV, a small sphere of it in water absorbs with its most prominent peak at 2.33 eV, where its cross-section for each volume is 29 μm² per μm³ and ε is −3.2 + 6.1i for the polarisation that absorbs most. By 5 eV that cross-section has risen further, to 55. The sphere's plasmon needs ε₁ near −3.5 and a small ε₂.", "From 2.29 eV to 2.67 eV, ε₁ is negative for one polarisation and positive for another. But to count as hyperbolic it has to be larger in size than ε₂ in both, and no such range is 0.05 eV wide. Within that stretch it comes nearest at 2.48 eV, where ε is 1.8 + 9.0i across c and −1.3 + 6.1i along c."]}, "run_times": {"this_property": ["r²SCAN single point with independent-particle optics (20 atoms, 162 k-points, 323 bands, k·p interpolation between the k-points): 6.7 min on 4 vCPUs (Intel Xeon)."]}}